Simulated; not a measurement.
{"formula": "MnFeB", "space_group": "Cmcm", "property": "plasma frequency and Fermi velocity", "method": {"name": "r²SCAN", "program": "The DFT code and BoltzTraP2 26.3.1", "known_error": "In our tests on 28 metals, its plasma frequencies missed the measured ones by 13% in the median and were mostly too high, most of all in the magnets Fe and FeSn, at 1.7 and 2.6 times the measured."}, "notes": ["BoltzTraP2 interpolated the bands from 570 irreducible k-points. The sums over the Fermi surface are at 300 K, without spin–orbit coupling. The plasma frequency is Drude's, unscreened. All electrons are taken to have one mean free path λ, which isn't calculated. Correlations that make electrons heavier are left out.", "These are the figures of the magnetic order that is given, and can change much with that order.", "The remaining notes are on the crystal's structure and ground state.", "r²SCAN puts the magnetic metals Cr, Fe and Co too low in energy beside many of their compounds, so one that has been made can seem unstable, most of all where that element is among its competing phases.", "r²SCAN can give a metal moments that are too large, or that the real one lacks, and can choose the wrong order."], "values": {"plasma_frequency_eV": 4.04, "rms_fermi_velocity_1e5_m_per_s": 3.68, "resistivity_times_mean_free_path_1e-16_ohm_m2": 11.8, "lowest_plasma_frequency_eV": 3.34, "highest_plasma_frequency_eV": 4.44, "resistivity_times_mean_free_path_along_best_axis_1e-16_ohm_m2": 9.5, "resistivity_times_mean_free_path_along_worst_axis_1e-16_ohm_m2": 17.8, "spin_polarisation_of_current_percent": -1}, "structure": {"cell": {"a": 2.908, "b": 13.452, "c": 2.91}, "sites": [["Mn", "4c", 0, 0.0855, 0.25], ["Fe", "4c", 0, 0.2997, 0.25], ["B", "4c", 0, 0.462, 0.25]], "relaxed_in": "r²SCAN", "starting_structure": "a calculated one from the Alexandria database"}, "ground_state": {"method": "r²SCAN", "program": "dft", "energy_above_hull_meV_per_atom": 47, "magnetic_order": "ferromagnetic"}, "notes_on_the_results": {"notes": ["The plasma frequency is 4.44 eV along c, 4.26 along a and 3.34 along b, with a root mean square of 4.04.", "The resistivity times λ is 9.50 × 10⁻¹⁶ Ω m² along c, 10.7 along a and 17.8 along b, with a harmonic mean of 11.8.", "The mean plasma frequency is 2.84 eV for the majority spin and 2.87 eV for the minority spin, which add in squares. In these sums the two spins have 0.19 and 0.24 states per eV and atom, with root-mean-square velocities of 3.89 and 3.50 × 10⁵ m/s. With one relaxation time, the current's spin polarisation is 1%, in favour of the minority spin."]}, "run_times": {"this_property": ["r²SCAN single point with band energies, 3 runs (6 atoms, 1,512 k-points, spin-polarised): from 12 s (bands at 238 k-points) to 19 s (bands at 570 k-points) on 16 vCPUs (AMD EPYC), summing to 44 s.", "BoltzTraP2, band interpolation and Boltzmann transport, 2 runs (6 atoms, 11 bands): 6 s (570 irreducible k-points) and 7 s (238 irreducible k-points) on 4 vCPUs (AMD EPYC).", "Together these used 13 vCPU-minutes."]}}